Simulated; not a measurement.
{"formula": "FeCl2", "space_group": "R-3m", "property": "relaxed structure and ground state", "method": {"name": "rVV10", "program": "VASP 6.6.1", "in_general": "The crystal is relaxed with density functional theory in VASP, a plane-wave PAW code, using rVV10, a nonlocal van der Waals functional, with spin. DFT starts from a learned potential's guess (PET-MAD or PET-OMat) where that lies near the starting structure, and from the starting structure too where the guess goes far. A few collinear magnetic orders are tried wherever a moment survives, and the relaxation keeps the starting symmetry unless such an order lowers it. All this is at 0 K, for perfectly ordered crystals, without zero-point energy, spin–orbit coupling or a Hubbard U. VASP gives the energies, forces and stresses, and our own optimiser moves the atoms and the cell, with the stress corrected for the finite cutoff.", "caveats": ["This functional's exchange is a GGA's, which makes a magnetic insulator's gap far too narrow, or closes it. In our test rev-vdW-DF2 gave NiCl₂ 1.0 eV, where HSE06 gave 4.2.", "The ground state's runs didn't search the filling of the open d or f shell, so a state of lower energy, perhaps with a gap, may have been missed."]}, "notes": ["This functional's exchange is a GGA's, which makes a magnetic insulator's gap far too narrow, or closes it. In our test rev-vdW-DF2 gave NiCl₂ 1.0 eV, where HSE06 gave 4.2."], "caution": "Some of these results are doubtful; see the notes after them.", "values": {"volume_Å3_per_atom": 21.0, "density_g_per_cm3": 3.34, "formation_energy_eV_per_atom": -0.886, "band_gap_eV": 0.0, "magnetic_order": "antiferromagnetic", "net_spin_moment_μB_per_formula_unit": 0.0, "largest_atomic_spin_moment_μB": 3.47}, "structure": {"cell": {"a": 3.54, "c": 17.418}, "sites": [["Fe", "3a", 0, 0, 0], ["Cl", "6c", 0, 0, 0.2525]], "relaxed_in": "rVV10", "starting_structure": "a calculated one from the Materials Project", "before_relaxation": {"space_group": "R-3m", "cell": {"a": 3.526, "c": 18.275}, "sites": [["Fe", "3a", 0, 0, 0], ["Cl", "6c", 0, 0, 0.2579]]}}, "notes_on_the_results": {"notes": ["Relaxed FeCl₂: space group R-3m, 3 atoms in the primitive cell, 21.00 Å³ per atom, 3.34 g/cm³", "Neighbours: Fe has 6 Cl at 2.48 Å [FeCl₆ octahedron]. Cl has 3 Fe at 2.48 Å. The shortest Fe–Fe distance is 3.54 Å.", "The strongest bonds, judged by their lengths, form layers, and the shortest contact between those is Cl–Cl at 3.62 Å.", "Formation energy: −0.886 eV per atom, from ferromagnetic bcc Fe (space group Im-3m) and Cl₂ molecules.", "Magnetism: undecided, since the lowest states are too close to rank with confidence. One has a net moment of 4.0 μB per formula unit, and the results here are for another, which is antiferromagnetic, with no net moment. Spins are parallel out to 6.13 Å, and opposed in all of the Fe–Fe pairs at 6.16 Å and in none at 7.08 Å. The spins form alternating (001) layers, 5.8 Å apart. The moments within atomic spheres, whose radii are about 0.4 of each atom's shortest bond and so grow with it, are Fe ±3.47, Cl ±0.16 μB.", "This is the lowest state found from 14 collinear starts. On the structure relaxed from parallel spins, rougher runs with fewer k-points give the states these energies in meV per Fe, by the share of Fe–Fe pairs that are opposed: this order (none at 3.54 Å, none at 6.13 Å and all at 6.17 Å), −2.8; none at 3.54 Å, none at 6.13 Å and half at 6.17 Å, −2.1; parallel, 0; 1/3 at 3.54 Å, 2/3 at 6.13 Å and 5/6 at 6.17 Å, +37. With each relaxed and with the full k-points, this state lies 3.4 meV per Fe below parallel spins. The list leaves out further states, from +37 up.", "The Fe ions lie on a symmetry axis with their d level partly filled. Uniform strains that split it led to no clearly lower state, but no run started from a Jahn–Teller distortion that alternates from ion to ion. So rVV10 could have missed a gap that needs such a distortion, or an order of the orbitals or charges.", "Band gap (rVV10): none, so it is a metal. The density of states at the Fermi level, averaged over about 0.1 eV, is 0.79 per eV per atom."]}, "run_times": {"this_calculation": ["VASP, rVV10 single point, 21 runs (light settings): from 17 s (3 atoms, 242 k-points) to 4.9 min (12 atoms, 64 k-points, spin-polarised) on 16 vCPUs, summing to 34 min.", "The learned potential PET-OMat, finite-difference Hessian to precondition DFT's relaxation, 7 runs: from 8 s to 10 s (both of those: 3 atoms) on 4 vCPUs (Intel Xeon), summing to 59 s.", "VASP, rVV10 relaxation, 7 runs: from 56 s (3 atoms, 432 k-points, 3 steps) to 9.2 min (3 atoms, 338 k-points, spin-polarised, 8 steps) on 16 vCPUs, summing to 34 min.", "VASP, rVV10 single point with band energies (6 atoms, 1,024 k-points, bands at 111 k-points, spin-polarised): 3.7 min on 16 vCPUs (AMD EPYC).", "Together these used 19 vCPU-hours."]}}